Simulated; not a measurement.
{"reaction": "Se(SiMe3)2 + HF → Se(SiMe3)F + SiHMe3", "what": "Exchange of SiMe3 in bis(trimethylsilyl)selenium with HF, in the gas", "ligands": {"SiMe3": "trimethylsilyl"}, "about": "Each species is calculated as one uncharged molecule in vacuum, in its lowest form found, whatever its form in a real solid, liquid or vapour. Molecules are chosen to fill series, and some have never been made.", "series": ["Exchange of SiMe3 in Se(SiMe3)2 with a co-reactant, in the gas"], "method": {"program": "The DFT code, in Gaussian basis sets, with all electrons and scalar relativity (X2C).", "structures": "Shapes, conformers and spins were searched with the learned potential OrbMol-v2. The lowest few of each spin were then relaxed in PBE0-D3(BJ), which also gave the harmonic vibrations. That used x2c-TZVPPall on C and H, and the energies' basis on other atoms.", "energies": "Single points on those structures, each with a search for lower electronic states, in x2c-TZVPPall (quadruple zeta from K on) with added diffuse functions, and with no counterpoise correction. Open shells are unrestricted, and so is a singlet where that lowers it. Each species has the spin that is lowest in ωB97M-V, which is the main method. ωB97M(2) is a double hybrid.", "CCSD(T)": "On restricted Hartree–Fock orbitals, in x2c-TZVPPall, plus MP2's change on going to x2c-QZVPPall with added diffuse functions. Hf to Hg instead have cc-pwCVTZ-PP and cc-pwCVQZ-PP, with core potentials. The valence is correlated, with any shells just under it, and the rest is frozen. It isn't extrapolated to a complete basis.", "thermal_terms": "An ideal gas at 1 bar, of rigid rotors with PBE0-D3(BJ)'s unscaled harmonic vibrations. The entropy of modes under about 100 cm⁻¹ is damped by Grimme's formula. Only one conformer counts, so entropies and free energies of floppy molecules are rough. All the methods share these terms, and the spin–orbit shift.", "charges_and_bond_orders": "Intrinsic charges and spin populations come from the DFT code's own form of intrinsic atomic orbitals, and bond orders are Wiberg–Mayer indices in similar orbitals.", "spin_orbit_coupling": "Only degenerate radicals' first-order lowering is counted, from their PBE0 orbitals, or for a free atom from the DFT code's built-in PBE atom."}, "check_against_measurements": "This reaction counts as unchecked, as the check had too few cases like it. On 30 measured exchange enthalpies (nearly all the mean, per ligand, of replacing all of a centre's halides, methyls or hydrides with HF or water), ωB97M-V is off by a mean of 5 kJ/mol (11%), and passes the marks that were set beforehand.", "check_of_the_search": "Of 139 random reactions that were searched again, with 2.5 times the effort and other random starts, 0 of 263 species and 2 of 32 saddles came out over 4 kJ/mol lower. The largest fall in a barrier was 41 kJ/mol (13%). The reaction enthalpies moved by a mean of 0.1 kJ/mol (0.04%). That leaves out 1 whose repeat hadn't ended.", "products_less_reactants": {"enthalpy_at_298_K_kJ_per_mol": {"ωB97M-V": 187.1, "PBE0-D3(BJ)": 199.5, "r²SCAN-D4": 188.6, "ωB97M(2)": 192.7, "CCSD(T)": 206.0}, "agreement": "The 5 values agree on its sign. They span 19 kJ/mol, or 10% of ωB97M-V's.", "its_parts_kJ_per_mol": {"ωB97M-V electronic energy": 194.5, "spin–orbit shift": 0.0, "PBE0-D3(BJ) zero-point energy": -3.6, "heating to 298 K": -3.8}, "PBE0-D3(BJ)_entropy_at_298_K_J_per_mol_K": 42, "ωB97M-V_Gibbs_energy_at_1_bar_kJ_per_mol": {"298 K": 175, "500 K": 166, "700 K": 158}, "D3(BJ)_dispersion's_part_of_PBE0's_value_kJ_per_mol": 18.9}, "barrier": {"path": "One step, in the reactant's spin, in which one molecule of the co-reactant binds to the centre, and passes a hydrogen to the leaving ligand's donor atom. No other mechanism was searched, and one may be faster. Any complex of the two reactants isn't calculated here. Where a Lewis acid meets a base such as NH3 or H2O, the barrier from their complex can be higher by 100 kJ/mol or more.", "no_result": "In 32 tries the learned potential OrbMol-v2 found no saddle point that joins these reactants and products. That doesn't show that there is none."}, "species": [{"species": "Se(SiMe3)2", "name": "bis(trimethylsilyl)selenium", "formula": "C6H18SeSi2", "spin": "singlet", "starts_relaxed": {"by the learned potential": 32, "by DFT, until clearly higher": 1}, "in_PBE0-D3(BJ)": {"bonds_to_the_centre": [{"ligand": "SiMe3", "count": 2, "distances_Å": {"Se–Si": 2.29}, "bond_order": 0.94, "relaxed_force_constant_N_per_m": 187, "ligand's_intrinsic_charge_e": 0.22}], "angles_degrees": {"Si–Se–Si": [103]}, "centre's_charge_e": {"intrinsic": -0.43, "Bader": -1.29}, "dipole_moment_D": 1.77, "highest_filled_level_eV": -6.39, "orbital_gap_eV": 6.05, "zero_point_energy_kJ_per_mol": 588.7, "entropy_at_298_K_J_per_mol_K": 534, "strongest_harmonic_infrared_bands_[cm⁻¹,km/mol]": [[372, 76], [841, 292], [860, 255], [877, 115], [1271, 140]], "atoms_Å": "Se 0.000 0.000 0.000; C -3.423 0.354 -0.381; Si -1.877 1.311 0.062; C -1.687 2.784 -1.073; C -1.975 1.889 1.837; H -3.423 0.032 -1.423; H -3.530 -0.530 0.250; H -4.300 0.990 -0.230; H -2.553 3.446 -0.981; H -1.600 2.481 -2.117; H -0.793 3.353 -0.813; H -1.065 2.417 2.127; H -2.108 1.046 2.517; H -2.819 2.571 1.967; C -0.802 -0.073 -3.367; Si -0.255 -1.169 -1.952; C 1.448 -1.855 -2.302; C -1.468 -2.575 -1.725; H -0.123 0.772 -3.491; H -1.810 0.317 -3.220; H -0.802 -0.651 -4.296; H 2.169 -1.051 -2.459; H 1.801 -2.468 -1.470; H 1.429 -2.480 -3.198; H -2.469 -2.210 -1.493; H -1.526 -3.175 -2.637; H -1.149 -3.224 -0.908"}}, {"species": "HF", "name": "hydrogen fluoride", "formula": "HF", "smiles": "F", "spin": "singlet"}, {"species": "Se(SiMe3)F", "name": "fluoro(trimethylsilyl)selenium", "formula": "C3H9FSeSi", "spin": "singlet", "starts_relaxed": {"by the learned potential": 24, "by DFT, until clearly higher": 1}, "in_PBE0-D3(BJ)": {"bonds_to_the_centre": [{"ligand": "SiMe3", "count": 1, "distances_Å": {"Se–Si": 2.308}, "bond_order": 0.89, "relaxed_force_constant_N_per_m": 174, "ligand's_intrinsic_charge_e": 0.27}, {"ligand": "F", "count": 1, "distances_Å": {"Se–F": 1.777}, "bond_order": 0.73, "relaxed_force_constant_N_per_m": 370, "ligand's_intrinsic_charge_e": -0.49}], "angles_degrees": {"F–Se–Si": [96]}, "centre's_charge_e": {"intrinsic": 0.23, "Bader": -0.06}, "dipole_moment_D": 3.15, "highest_filled_level_eV": -6.6, "orbital_gap_eV": 4.74, "zero_point_energy_kJ_per_mol": 298.4, "entropy_at_298_K_J_per_mol_K": 418, "strongest_harmonic_infrared_bands_[cm⁻¹,km/mol]": [[624, 20], [645, 52], [760, 36], [865, 316], [1273, 78]], "atoms_Å": "Se 0.000 0.000 0.000; C 1.483 1.777 2.496; Si 0.529 0.196 2.238; C 1.570 -1.326 2.552; C -1.048 0.199 3.232; H 0.900 2.632 2.149; H 2.424 1.761 1.945; H 1.702 1.923 3.557; H 2.470 -1.334 1.935; H 1.010 -2.244 2.364; H 1.884 -1.336 3.599; H -0.833 0.345 4.293; H -1.701 1.010 2.903; H -1.588 -0.741 3.112; F -0.959 1.493 -0.085"}}, {"species": "SiHMe3", "name": "trimethylsilane", "formula": "C3H10Si", "smiles": "C[SiH](C)C", "spin": "singlet"}], "run_times": ["search over shapes, conformers and spins, with the learned potential OrbMol-v2, 4 runs (2 to 27 atoms): 10 to 170 s each on 4 vCPUs (AMD EPYC, Intel Xeon).", "PBE0-D3(BJ) relaxations and vibrations, in the DFT code (27 atoms): 148 s on 16 vCPUs (AMD EPYC).", "single points in four functionals, with PBE0's charges and bond orders, in the DFT code (27 atoms): 105 s on 16 vCPUs (AMD EPYC).", "PBE0-D3(BJ) relaxations and vibrations, in the DFT code, 2 runs (2 to 14 atoms): 4 to 22 s each on 4 vCPUs (AMD EPYC).", "single points in four functionals, with PBE0's charges and bond orders, in the DFT code, 2 runs (2 to 14 atoms): 9 to 44 s each on 4 vCPUs (AMD EPYC).", "PBE0-D3(BJ) relaxations and vibrations, in the DFT code (15 atoms): 85 s on 8 vCPUs (AMD EPYC).", "single points in four functionals, with PBE0's charges and bond orders, in the DFT code (15 atoms): 139 s on 8 vCPUs (AMD EPYC).", "CCSD(T) in a triple-zeta basis, and MP2 in a quadruple-zeta one, in the DFT code (27 atoms): 32 s on one H200.", "CCSD(T) in a triple-zeta basis, and MP2 in a quadruple-zeta one, in the DFT code (2 atoms): 3 s on 4 vCPUs (AMD EPYC).", "CCSD(T) in a triple-zeta basis, and MP2 in a quadruple-zeta one, in the DFT code, 2 runs (14 to 15 atoms): 29 to 129 s each on 16 vCPUs (AMD EPYC, Intel Xeon).", "search for the saddle point, with the learned potential OrbMol-v2 (29 atoms): 481 s on 4 vCPUs (Intel Xeon)."]}